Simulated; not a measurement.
{"formula": "Sr(N3)2", "space_group": "Fddd", "property": "relaxed structure and ground state", "method": {"name": "PBE+D3", "program": "dft", "in_general": "The crystal is relaxed with density functional theory in a plane-wave PAW code, using PBE+D3, with spin. That is PBE, a GGA functional, with the D3(BJ) correction for dispersion forces. DFT starts from a learned potential's guess (PET-MAD or PET-OMat) where that lies near the starting structure, and from the starting structure too where the guess goes far. A few collinear magnetic orders are tried wherever a moment survives, and the relaxation keeps the starting symmetry unless such an order lowers it. All this is at 0 K, for perfectly ordered crystals, without zero-point energy, spin–orbit coupling or a Hubbard U."}, "structure": {"origin_choice": 2, "cell": {"a": 6.155, "b": 11.578, "c": 11.815}, "sites": [["Sr", "8a", 0.125, 0.125, 0.125], ["N", "16g", 0.125, 0.125, 0.4988], ["N", "32h", 0.023, 0.3104, 1]], "relaxed_in": "PBE+D3", "starting_structure": "a measured one from the Crystallography Open Database", "before_relaxation": {"space_group": "Fddd", "origin_choice": 2, "cell": {"a": 6.12, "b": 11.546, "c": 11.826}, "sites": [["Sr", "8a", 0.125, 0.125, 0.125], ["N", "16g", 0.125, 0.125, 0.4996], ["N", "32h", 0.0222, 0.3099, 0.9991]]}}, "values": {"volume_Å3_per_atom": 15.03, "density_g_per_cm3": 2.71, "formation_energy_eV_per_atom": -0.239, "band_gap_eV": 3.68, "least_direct_gap_eV": 3.71, "magnetic_order": "none"}, "measured": ["Measured at an unlisted temperature: a = 6.120 Å, b = 11.546 Å and c = 11.826 Å (Reckeweg and Simon, Zeitschrift für Naturforschung B 58, 1097, 2003; COD 7222771). The relaxed volume is 0.8% larger. In the measured cell, the relaxed fractional coordinates put every atom within 0.02 Å of its measured place."], "notes_on_the_results": {"notes": ["Relaxed Sr(N₃)₂: space group Fddd, 14 atoms in the primitive cell, 15.03 Å³ per atom, 2.71 g/cm³", "Neighbours: Sr has 8 N (4 at 2.68 and 4 at 2.73 Å) [SrN₈ square antiprism; 4 more N at 3.42 Å]. N1 has 2 N at 1.18 Å (179° apart). N2 has 1 N at 1.18 Å and 2 Sr at 2.68 and 2.73 Å.", "Formation energy: −0.239 eV per atom, from fcc Sr (space group Fm-3m) and N₂ molecules.", "Magnetism: no moments survive from a start with parallel spins.", "Band gap (PBE+D3): 3.68 eV, indirect, from the zone-boundary point k = (0.5, 0.5, 0.5) to Γ. The least direct gap is 3.71 eV, at Γ. Here k is in the reciprocal axes of the conventional cell."]}, "run_times": {"this_calculation": ["PBE+D3 single point, 2 runs (14 atoms): 7 s (192 k-points) and 9 s (45 k-points, spin-polarised) on 4 vCPUs (AMD EPYC).", "PBE+D3 relaxation (14 atoms, 45 k-points, 7 steps): 6 s on 4 vCPUs (AMD EPYC).", "PBE+D3 single point with band energies, 2 runs (14 atoms, 45 k-points): 9 s (bands at 58 k-points) and 11 s (bands at 11 k-points) on 4 vCPUs (AMD EPYC).", "s-dftd3, D3 dispersion energies at several volumes (14 atoms): 1 s on 4 vCPUs (Intel Xeon).", "Together these used 2.9 vCPU-minutes."]}}